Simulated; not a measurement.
{"formula": "NbN", "space_group": "P6_3/mmc", "property": "Seebeck coefficient against doping and temperature", "of": {"carriers": "holes"}, "method": {"name": "Boltzmann equation at a constant relaxation time, on HSE06's bands with spin–orbit coupling, as our own script fitted them to its levels and r²SCAN's", "program": "The DFT code and BoltzTraP2 26.3.1", "known_error": "In our tests on five undoped semimetals at 300 K, it had the wrong sign in two, and missed the measured coefficients by 8 to 79 μV/K, while it gave another, Fe₂VAl, a false gap of about 1 eV. In later tests with the DFT code on ScAs and WSi₂, whose bands overlap by over 1 eV, it had the right signs, and missed their small coefficients by up to 7 μV/K. Our only test on a doped crystal whose bands overlap by over 0.1 eV in r²SCAN was Cu₃SbSe₄, which is really a semiconductor, and there it missed measured coefficients by up to 370 μV/K."}, "notes": ["Each mass is that of one parabolic band with as many holes and the same conductivity or Seebeck coefficient. Those are of the holes alone, and count the undoped crystal's own among them.", "The values without an axis are for grains of all orientations side by side.", "While one sign of carrier conducts, the coefficient depends on how the relaxation time changes with energy, and not on its length. The second set of values has scattering in proportion to the density of states, which in doped crystals missed measurements by more, nearly always falling short, and sometimes had the wrong sign. Among undoped semimetals it had the measured sign in CoSi, NbP, NbAs, TaAs and ScAs, but on r²SCAN's bands not in Fe₂VAl.", "Doping only moves the Fermi level in the static crystal's bands, which is crude at 10²¹ per cm³. Phonon drag and polarons are left out, and whether the crystal can be so doped or so heated isn't calculated.", "The remaining notes are on the crystal's structure and ground state.", "A real form can lie above another if it is made at high pressure or temperature. DFT can also misrank two forms, as r²SCAN puts rutile above anatase, and hcp Co above bcc."], "caution": "Some of these results are doubtful; see the notes after them.", "structure": {"cell": {"a": 2.97, "c": 5.58}, "sites": [["Nb", "2c", "1/3", "2/3", 0.25], ["N", "2a", 0, 0, 0]], "relaxed_in": "r²SCAN", "starting_structure": "a measured one from the Crystallography Open Database"}, "values": {"net_doping_per_cm3": [1e+18, 1e+19, 1e+20, 1e+21], "seebeck_coefficient_microvolt_per_K": {"300 K": [7, 7, 7, 8], "600 K": [14, 14, 14, 16], "900 K": [20, 20, 21, 23]}, "seebeck_coefficient_with_scattering_by_density_of_states_microvolt_per_K": {"300 K": [-4, -4, -4, -4], "600 K": [-8, -8, -8, -8], "900 K": [-14, -14, -14, -13]}, "seebeck_coefficient_by_axis_microvolt_per_K": {"a": {"300 K": [4, 4, 4, 5], "600 K": [8, 8, 8, 10], "900 K": [11, 11, 11, 14]}, "c": {"300 K": [11, 11, 11, 11], "600 K": [22, 22, 23, 23], "900 K": [33, 33, 33, 34]}}, "conductivity_over_relaxation_time_1e18_per_ohm_m_s": {"300 K": [180, 180, 180, 200], "600 K": [180, 180, 180, 200], "900 K": [180, 180, 190, 200]}, "conductivity_over_relaxation_time_by_axis_1e18_per_ohm_m_s": {"a": {"300 K": [150, 160, 160, 160], "600 K": [160, 160, 160, 160], "900 K": [160, 160, 160, 160]}, "c": {"300 K": [240, 240, 240, 270], "600 K": [240, 240, 240, 270], "900 K": [240, 240, 240, 270]}}, "undoped_seebeck_coefficient_microvolt_per_K": {"300 K": 7, "600 K": 14, "900 K": 20}, "undoped_seebeck_coefficient_with_scattering_by_density_of_states_microvolt_per_K": {"300 K": -4, "600 K": -8, "900 K": -14}, "undoped_seebeck_coefficient_by_axis_microvolt_per_K": {"a": {"300 K": 4, "600 K": 8, "900 K": 11}, "c": {"300 K": 11, "600 K": 22, "900 K": 33}}, "undoped_conductivity_over_relaxation_time_1e18_per_ohm_m_s": {"300 K": 180, "600 K": 180, "900 K": 180}, "undoped_conductivity_over_relaxation_time_by_axis_1e18_per_ohm_m_s": {"a": {"300 K": 150, "600 K": 160, "900 K": 160}, "c": {"300 K": 240, "600 K": 240, "900 K": 240}}, "undoped_carriers_of_each_sign_per_cm3": {"300 K": 2.2e+21, "600 K": 2.2e+21, "900 K": 2.3e+21}, "fermi_level_below_the_valence_band_top_eV": {"300 K": [0.49, 0.49, 0.5, 0.56], "600 K": [0.48, 0.48, 0.49, 0.56], "900 K": [0.48, 0.48, 0.48, 0.55]}, "conductivity_mass_in_electron_masses": {"300 K": [0.63, 0.63, 0.63, 0.67], "600 K": [0.64, 0.64, 0.64, 0.68], "900 K": [0.66, 0.66, 0.66, 0.7]}, "seebeck_mass_in_electron_masses": {"300 K": [1.3, 1.3, 1.3, 1.4], "600 K": [1.3, 1.3, 1.3, 1.4], "900 K": [1.4, 1.4, 1.4, 1.4]}, "highest_power_factor_over_relaxation_time_1e10_W_per_m_K2_s": {"300 K": 1.2, "600 K": 5.0, "900 K": 11}, "doping_at_that_power_factor_per_cm3": {"300 K": 1e+21, "600 K": 1e+21, "900 K": 1e+21}, "seebeck_coefficient_at_that_power_factor_microvolt_per_K": {"300 K": 8, "600 K": 16, "900 K": 23}, "overlap_of_these_bands_eV": 1.39}, "ground_state": {"method": "r²SCAN", "program": "dft", "energy_above_hull_meV_per_atom": 27, "magnetic_order": "none"}, "notes_on_the_results": {"notes": ["The bands are r²SCAN's, corrected by a fit to HSE06's own levels at 72 k-points. Near the edges the fit misses a point that is left out of it by about 2 meV, on average.", "The bands have an overlap of 1.39 eV, against an overlap of 1.43 eV in r²SCAN with spin–orbit coupling. A narrow gap or an overlap can change much with the method, and these results with it.", "Within 0.3 eV of their top, the valence bands have maxima at M (3 valleys) and at a point near k = (0, 0, 0.37) (2 valleys, 0.18 eV lower). Here k is in the reciprocal axes of the conventional cell. Valleys with a barrier of under 15 meV between them count as one.", "BoltzTraP2 interpolated the bands from 564 k-points that symmetry leaves distinct, and misses further points in and around the overlap by about 2 meV.", "If the real crystal has a gap, even HSE06 may leave it too narrow or closed, since the structure was relaxed without one, which can move the bonds that set it.", "The undoped crystal's own electrons and holes change the coefficient by 10 μV/K or more up to 10²¹ per cm³ at 300 K, up to 10²¹ at 600 K and up to 10²¹ at 900 K, and the second set's often at heavier doping and lower temperature too. Those values hang on the overlap, and on giving electrons and holes the same relaxation time.", "The undoped values hang on the overlap, and the coefficient above all on the assumption that electrons and holes have the same relaxation time. At 300, 600 and 900 K the two sets disagree even in its sign, so the bands alone don't settle it.", "The highest power factor is sought among the dopings of 10¹⁷ to 10²¹ per cm³ that give the coefficient the carriers' own sign, and leave the Fermi level within 0.5 eV of the overlap. At 300, 600 and 900 K it is still rising at one of those limits. At 300, 600 and 900 K its coefficient is under 100 μV/K in size, so the carriers' own conduction of heat would leave a poor thermoelectric.", "The remaining notes are on the crystal's structure and ground state.", "The crystal lies 27 meV per atom above another structure of this formula, one built by analogy with a form of TaN, in space group P-62m."]}, "run_times": {"this_property": ["r²SCAN+SOC single point with band energies, 4 runs (4 atoms, 1,568 k-points): from 10 s (bands at 24 k-points) to 13 s (bands at 75 k-points) on 4 vCPUs (AMD EPYC), summing to 47 s.", "r²SCAN+SOC single point with band energies, 2 runs (4 atoms, 1,568 k-points): 6 s (bands at 245 k-points) and 24 s (bands at 274 k-points) on 16 vCPUs.", "Gaussian-process model of a hybrid's correction to the bands, 3 runs: 1 to 2 s each on 4 vCPUs (AMD EPYC), summing to 5 s.", "HSE06+SOC single point with band energies, 2 runs (4 atoms, 196 k-points, light settings): 2.6 min (bands at 20 k-points) and 3.3 min (bands at 28 k-points) on 16 vCPUs (AMD EPYC).", "BoltzTraP2, band interpolation and Boltzmann transport (4 atoms, 6 bands, 564 irreducible k-points): 16 s on 4 vCPUs (AMD EPYC).", "BoltzTraP2, band interpolation and search for valleys (4 atoms, 6 bands, 564 irreducible k-points): 11 s on 4 vCPUs (AMD EPYC).", "Together these used 1.8 vCPU-hours."]}}